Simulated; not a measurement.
{"material": "amorphous SiO₂/largely crystalline HfO₂ with an oxide layer of 75% Lu and 25% Gd", "family": "dipole layers between amorphous silica and largely crystalline hafnia", "design": {"dopant": "Lu", "codopant": "Gd", "share": 25}, "added_cations_1e14_per_cm2": {"Gd": 1.81, "Lu": 5.44}, "method": "Learned potentials made this structure. NEP89 quenched the two films, and PET-MAD relaxed them, and then, with every mass set to 25 u, melted the middle of the stack at 5000 K, held it at 3200 K for 4.5 ps, cooled it to 1400 K in 9 ps and then to 100 K, and relaxed it. r²SCAN in VASP at 420 eV (PAW, Γ point, dipole correction) then relaxed it for up to 12 steps, towards 0.12 eV/Å. Atoms tagged 0 stayed where the potentials put them, and those tagged 2 moved as one body. A threshold shift is the vacuum step of a blank, which is the same stack with a layer of HfO₂, less this stack's. The learned potential is poor for open 4f shells, so it melted Y in place of Gd, and only the DFT relaxation tells the two apart. There Gd is trivalent, with its 4f electrons held in the core, so their levels are left out of the gap. Our DFT code has no PAW file of Eu, Gd or Yb with 4f in the core, so VASP calculated these cells. The undoped ones are our DFT code's.", "check_against_measurements": "This method missed its check: for six elements, differences between mean shifts were 0.32 V off, where 0.25 was allowed and predicting no change gives 0.44. That supports a large change's direction, and not its size. The other quantities are unchecked. Measured with Gd alone, in other stacks: about −0.35 V from a cap of unknown dose, though +0.11 V without the gate's silicon overlayer (Caraveo-Frescas et al., Applied Physics Letters, 2012). No measured shift was compared for Lu.", "limits": "There is no silicon channel, gate metal or fixed charge, and the layer was put at the interface by hand. The potentials have no explicit long-range electrostatics. PET-MAD's energies favour large dipoles more than r²SCAN's do, so it probably exaggerates differences between layers. The slab's free faces can set its gap. The melt's height is fixed by an assumed volume for each oxide, which the added thickness mostly repeats.", "note": "This is one small glass. Its step scatters from glass to glass by 0.6 to 1.2 V, depending on the layer, so only the mean of many is a prediction. A state's shares are of its weight inside VASP's PAW spheres, and another division would give other shares.", "zero_of_the_shifts": "The blank only adds HfO₂ to HfO₂, which should shift nothing, yet its vacuum step lies 0.26 ± 0.05 V from that of the stack with no layer, for an unknown cause. So the zero of these shifts is unsure by about that much, and those from the blank were mostly more negative than the measured ones.", "threshold_shift_of_all_cells_V": {"mean": -0.373, "standard_error": 0.072, "cells": 128, "mean_from_the_stack_with_no_layer": -0.108}, "r2SCAN": {"vacuum_step_hafnia_less_silica_eV": -1.568, "slab_gap_eV": 3.813, "highest_filled_state_shares": {"O": 0.9, "Si": 0.0, "Hf": 0.07, "Lu": 0.02, "Gd": 0.01}, "lowest_empty_state_shares": {"O": 0.14, "Si": 0.0, "Hf": 0.86, "Lu": 0.0, "Gd": 0.0}, "threshold_shift_V": 0.23, "largest_force_left_eV_per_angstrom": 0.392, "dopants": {"Gd": {"effective_coordination_number": 5.07, "oxygen_bond_angstrom": 2.307, "share_of_its_oxygens_on_Si": 0.58, "share_of_its_oxygens_on_Hf": 0.5}, "Lu": {"effective_coordination_number": 5.65, "oxygen_bond_angstrom": 2.239, "share_of_its_oxygens_on_Si": 0.44, "share_of_its_oxygens_on_Hf": 0.67}}, "Si_O_Si_bridges": 40, "oxygens_on_one_Si": 16, "O_O_bonds": 0}, "structure_from_the_learned_potentials": {"cell_angstrom": [10.5, 10.5, 29.0], "elements": "O Si O O O O Si O O O Si O O O Si O O Si O Si O Si O O O Si O Si Si O Si Si O O O O Si O O O O O Si O O O O O Si Si Si Si O O O O O O O O Si O O Si Si Si O O Si O Si O Hf O O O Hf Hf Hf O O O Hf Hf O O O Hf Hf O O Hf O O O O Hf O O Hf Hf Hf O O O O O O Hf O Hf O O O O O Hf O Hf Hf O Hf O Hf O O O O O O Hf O Hf O O O O O Hf Hf O O O O Lu Lu O O O O Gd Lu O O O Gd O O O Lu Lu O Lu O", "tags": "10101111011001011011101010001011110111000010000100101010010000010110110022222221112212211212111112211222112221112121212121212121221122121211121111111111111111111111", "positions_angstrom": [[5.85, 2.833, 17.462], [9.276, 6.598, 8.832], [2.166, 9.27, 15.453], [2.996, 5.014, 5.115], [9.567, 0.698, 9.602], [8.799, 8.162, 12.325], [8.085, 3.13, 11.679], [1.434, 10.17, 10.324], [1.563, 6.036, 6.846], [8.861, 6.328, 10.367], [0.21, 0.608, 10.744], [9.256, 2.443, 7.4], [2.486, 1.594, 8.84], [7.68, 10.212, 13.408], [8.118, 1.306, 7.289], [7.65, 9.781, 10.672], [4.67, 5.344, 12.66], [5.619, 5.34, 8.386], [3.686, 0.701, 11.222], [2.85, 0.357, 9.872], [6.932, 1.549, 15.41], [3.418, 9.474, 7.369], [2.375, 3.828, 13.786], [8.483, 7.932, 8.314], [6.496, 4.476, 14.823], [4.455, 5.193, 5.818], [5.246, 6.572, 5.456], [1.819, 4.564, 6.183], [1.277, 10.327, 14.59], [4.248, 5.209, 7.476], [3.654, 0.386, 12.84], [0.357, 3.526, 10.384], [1.974, 6.429, 13.129], [7.531, 1.701, 11.204], [0.328, 7.123, 8.779], [6.609, 6.766, 11.616], [8.444, 9.725, 12.091], [1.01, 4.57, 11.469], [0.644, 3.569, 8.687], [4.739, 2.2, 7.532], [10.146, 8.079, 6.404], [4.772, 8.794, 6.793], [8.224, 6.717, 11.795], [6.522, 4.073, 7.867], [7.016, 1.912, 6.255], [3.622, 9.763, 8.972], [6.17, 6.789, 7.914], [4.465, 1.493, 13.734], [5.922, 2.996, 6.776], [5.887, 7.631, 6.541], [7.987, 0.728, 10.014], [8.675, 8.676, 6.888], [9.836, 0.082, 12.011], [8.685, 10.321, 6.937], [0.818, 2.083, 10.979], [0.257, 4.085, 6.08], [2.465, 3.141, 6.704], [9.23, 3.597, 10.617], [2.119, 8.528, 7.222], [7.323, 1.287, 8.703], [10.026, 3.853, 7.533], [3.101, 0.407, 6.636], [5.366, 3.873, 5.516], [5.776, 5.353, 11.494], [0.922, 7.451, 7.285], [6.425, 1.432, 16.934], [6.826, 4.13, 11.682], [9.201, 5.213, 7.933], [1.384, 4.936, 13.069], [5.26, 5.281, 9.952], [3.167, 1.871, 7.384], [7.318, 8.254, 6.05], [9.757, 2.38, 22.355], [8.402, 9.384, 23.816], [3.152, 5.88, 23.826], [8.402, 5.88, 23.817], [9.77, 5.879, 22.348], [7.101, 4.127, 23.455], [9.77, 9.381, 22.347], [8.393, 7.449, 18.808], [0.865, 7.086, 18.193], [1.031, 9.285, 20.174], [1.855, 7.63, 23.456], [7.107, 7.63, 23.447], [2.073, 2.503, 19.214], [8.344, 0.644, 21.865], [5.952, 2.382, 23.884], [8.59, 4.401, 14.567], [6.779, 7.81, 20.003], [3.094, 4.122, 21.874], [8.398, 6.056, 15.934], [1.847, 0.632, 23.463], [8.234, 4.752, 18.465], [7.988, 9.608, 19.966], [5.644, 5.77, 17.706], [6.062, 5.968, 20.285], [4.448, 9.583, 18.451], [0.7, 2.38, 23.885], [5.623, 4.128, 22.071], [3.805, 2.291, 18.136], [0.817, 4.082, 19.67], [4.518, 5.88, 22.353], [0.374, 4.128, 22.072], [5.962, 5.885, 23.875], [7.925, 9.789, 15.965], [6.871, 2.652, 20.219], [3.106, 7.632, 21.871], [5.622, 0.634, 22.071], [4.506, 2.382, 22.362], [10.265, 2.34, 20.23], [0.96, 0.724, 19.589], [5.1, 0.378, 16.774], [5.963, 9.379, 23.877], [10.25, 10.491, 18.16], [5.633, 7.632, 22.059], [7.421, 0.811, 18.085], [7.1, 0.633, 23.454], [4.884, 0.981, 19.334], [4.517, 9.382, 22.355], [8.464, 9.386, 17.896], [3.143, 2.383, 23.844], [1.48, 7.272, 20.055], [8.344, 4.121, 21.866], [6.444, 4.31, 19.147], [0.71, 5.884, 23.879], [8.623, 2.856, 13.184], [3.151, 9.383, 23.827], [4.322, 3.943, 19.063], [0.374, 0.634, 22.072], [3.093, 0.644, 21.876], [6.178, 6.142, 15.874], [0.495, 4.47, 17.735], [1.849, 4.127, 23.462], [8.394, 2.382, 23.834], [2.578, 0.193, 18.25], [0.384, 7.631, 22.062], [6.232, 7.866, 14.827], [8.357, 7.632, 21.862], [6.77, 0.757, 20.103], [9.506, 6.133, 17.799], [5.19, 9.223, 20.322], [0.71, 9.378, 23.878], [0.17, 4.757, 14.205], [10.35, 5.906, 20.238], [5.925, 10.131, 14.706], [9.003, 1.076, 14.813], [9.362, 3.023, 15.748], [4.375, 9.452, 13.245], [0.841, 1.247, 15.31], [3.22, 7.956, 18.43], [8.772, 8.119, 14.797], [4.369, 3.65, 14.451], [2.378, 5.495, 19.728], [8.596, 5.841, 13.07], [4.154, 5.943, 15.481], [3.835, 7.236, 13.698], [2.072, 0.219, 13.22], [6.245, 8.641, 18.116], [9.746, 8.147, 16.756], [1.046, 3.343, 15.72], [3.538, 5.601, 17.862], [3.187, 3.391, 16.489], [1.289, 9.003, 17.364], [10.281, 9.696, 14.403]]}, "structure_after_r2SCAN": {"cell_angstrom": [10.5, 10.5, 29.0], "elements": "O Si O O O O Si O O O Si O O O Si O O Si O Si O Si O O O Si O Si Si O Si Si O O O O Si O O O O O Si O O O O O Si Si Si Si O O O O O O O O Si O O Si Si Si O O Si O Si O Hf O O O Hf Hf Hf O O O Hf Hf O O O Hf Hf O O Hf O O O O Hf O O Hf Hf Hf O O O O O O Hf O Hf O O O O O Hf O Hf Hf O Hf O Hf O O O O O O Hf O Hf O O O O O Hf Hf O O O O Lu Lu O O O O Gd Lu O O O Gd O O O Lu Lu O Lu O", "tags": "10101111011001011011101010001011110111000010000100101010010000010110110022222221112212211212111112211222112221112121212121212121221122121211121111111111111111111111", "positions_angstrom": [[6.003, 2.72, 17.3], [9.276, 6.598, 8.832], [2.334, 9.165, 15.314], [2.996, 5.014, 5.115], [9.599, 0.729, 9.586], [8.912, 8.11, 12.193], [8.095, 3.119, 11.637], [1.471, 10.178, 10.317], [1.563, 6.036, 6.846], [8.867, 6.253, 10.341], [0.253, 0.63, 10.72], [9.256, 2.443, 7.4], [2.486, 1.594, 8.84], [7.788, 10.125, 13.329], [8.118, 1.306, 7.289], [7.707, 9.759, 10.604], [4.706, 5.341, 12.662], [5.619, 5.34, 8.386], [3.776, 0.728, 11.162], [2.882, 0.371, 9.866], [7.113, 1.417, 15.26], [3.418, 9.474, 7.369], [2.433, 3.916, 13.744], [8.483, 7.932, 8.314], [6.558, 4.467, 14.75], [4.455, 5.193, 5.818], [5.246, 6.572, 5.456], [1.819, 4.564, 6.183], [1.433, 10.278, 14.502], [4.248, 5.209, 7.476], [3.771, 0.424, 12.779], [0.371, 3.533, 10.374], [1.951, 6.499, 13.042], [7.531, 1.689, 11.184], [0.328, 7.123, 8.779], [6.634, 6.775, 11.562], [8.526, 9.664, 12.001], [1.017, 4.594, 11.44], [0.644, 3.569, 8.687], [4.739, 2.2, 7.532], [10.146, 8.079, 6.404], [4.772, 8.794, 6.793], [8.244, 6.676, 11.759], [6.522, 4.073, 7.867], [7.016, 1.912, 6.255], [3.622, 9.763, 8.972], [6.17, 6.789, 7.914], [4.461, 1.619, 13.638], [5.922, 2.996, 6.776], [5.887, 7.631, 6.541], [8.014, 0.731, 9.998], [8.675, 8.676, 6.888], [9.886, 0.068, 11.974], [8.685, 10.321, 6.937], [0.849, 2.101, 10.988], [0.257, 4.085, 6.08], [2.465, 3.141, 6.704], [9.243, 3.573, 10.577], [2.119, 8.528, 7.222], [7.323, 1.287, 8.703], [10.026, 3.853, 7.533], [3.101, 0.407, 6.636], [5.366, 3.873, 5.516], [5.792, 5.361, 11.478], [0.922, 7.451, 7.285], [6.571, 1.323, 16.769], [6.858, 4.145, 11.64], [9.201, 5.213, 7.933], [1.406, 4.982, 13.024], [5.246, 5.278, 9.946], [3.167, 1.871, 7.384], [7.318, 8.254, 6.05], [10.003, 2.238, 22.114], [8.648, 9.242, 23.574], [3.398, 5.738, 23.584], [8.648, 5.738, 23.576], [10.016, 5.737, 22.107], [7.347, 3.986, 23.213], [10.016, 9.239, 22.106], [8.501, 7.343, 18.61], [1.053, 6.929, 17.984], [1.14, 9.142, 19.933], [2.101, 7.488, 23.214], [7.353, 7.489, 23.206], [2.185, 2.368, 18.948], [8.59, 0.502, 21.624], [6.198, 2.24, 23.642], [8.651, 4.341, 14.538], [6.866, 7.657, 19.749], [3.34, 3.981, 21.633], [8.46, 5.978, 15.887], [2.093, 0.49, 23.221], [8.376, 4.628, 18.359], [8.052, 9.447, 19.758], [5.764, 5.569, 17.583], [6.12, 5.828, 20.09], [4.565, 9.459, 18.273], [0.946, 2.238, 23.644], [5.869, 3.986, 21.829], [3.935, 2.15, 17.944], [0.961, 3.949, 19.468], [4.764, 5.739, 22.112], [0.62, 3.986, 21.831], [6.208, 5.744, 23.634], [8.073, 9.645, 15.83], [7.018, 2.504, 20.036], [3.352, 7.49, 21.63], [5.868, 0.492, 21.83], [4.752, 2.24, 22.121], [10.434, 2.2, 20.023], [1.098, 0.6, 19.378], [5.239, 0.276, 16.598], [6.209, 9.237, 23.636], [10.388, 10.368, 17.971], [5.879, 7.49, 21.818], [7.556, 0.667, 17.903], [7.346, 0.491, 23.213], [5.03, 0.847, 19.123], [4.763, 9.24, 22.114], [8.625, 9.273, 17.729], [3.389, 2.241, 23.602], [1.716, 7.147, 19.821], [8.59, 3.979, 21.625], [6.581, 4.146, 18.994], [0.956, 5.742, 23.638], [8.676, 2.851, 13.122], [3.397, 9.241, 23.586], [4.468, 3.741, 18.921], [0.62, 0.493, 21.83], [3.339, 0.502, 21.635], [6.268, 6.125, 15.798], [0.63, 4.353, 17.546], [2.095, 3.986, 23.22], [8.64, 2.24, 23.593], [2.718, 0.04, 18.069], [0.63, 7.489, 21.821], [6.305, 7.816, 14.727], [8.603, 7.491, 21.62], [6.906, 0.623, 19.9], [9.649, 6.01, 17.707], [5.331, 9.098, 20.102], [0.956, 9.236, 23.637], [0.201, 4.78, 14.166], [10.51, 5.773, 19.994], [6.114, 9.976, 14.623], [9.147, 1.017, 14.669], [9.506, 2.919, 15.607], [4.538, 9.519, 13.192], [1.071, 1.21, 15.221], [3.325, 7.846, 18.373], [8.966, 7.981, 14.656], [4.432, 3.683, 14.342], [2.522, 5.324, 19.528], [8.596, 5.842, 13.071], [4.226, 5.963, 15.461], [3.818, 7.297, 13.713], [2.188, 0.124, 13.101], [6.291, 8.421, 17.874], [9.926, 8.038, 16.63], [1.159, 3.316, 15.598], [3.687, 5.363, 17.684], [3.328, 3.373, 16.372], [1.405, 8.858, 17.213], [10.433, 9.668, 14.336]]}, "run_times": ["melt and quench of 2 cells with the learned potential PET-MAD, 64 runs (164 atoms): 4,223 to 5,994 s each on 4 vCPUs (AMD EPYC).", "r²SCAN relaxation in VASP, 128 runs (164 atoms): 2,207 to 19,687 s each on 16 vCPUs (AMD EPYC, Intel Xeon).", "HSE06 single point in VASP, 4 runs (164 atoms): 1,446 to 2,193 s each on 16 vCPUs (AMD EPYC)."]}